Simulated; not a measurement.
{"series": "ZrO2 with n Si on cation sites, in a cell of 32 formula units, with the dopants in quasi-random arrangement 3, stress-free", "what_changes": "the number n", "about": "These values are gathered from the members' own records, and the series may have further members that aren't given here. A pair of members is compared in the methods that have both. The methods disagree on it if two put it in opposite orders, each by more than any stated margin, and it's otherwise too close to tell if one is within that margin. Signs are counted likewise. A percentage is null where the mean size is within the margin. Agreement between methods doesn't show that they're right.", "quantities": [{"quantity": "the monoclinic (P2₁/c) phase's energy over the polar phase's, in meV per formula unit", "methods_and_checks": ["DFT, from structures that the learned potential PET-MAD proposed. Each semilocal functional has its own relaxations, and any other method is a single point on those of r²SCAN+rVV10. The nearest checks against measurements follow, for r²SCAN+rVV10. The tetragonal phase's energy over the monoclinic's at 0 K, against the heats of that change in hot HfO2 and ZrO2: 28% too high on 2 values (mark 30%); the change is 98% off. This missed our marks. Whether the dopants with which one lab found a high remanent polarisation (Y, La, Sr, Ba, Nd, Sm and Er) favour polar over monoclinic HfO2, at 6.25%, more than those with a low one (Al, Ga, In, Mg, Co and Ni): 42 of 42 pairs go the right way. This met our marks. The order within either group wasn't tested. Which way HfO2's phases move with more Y, Sr, Ba, Mg or Ce, against experiment: 5 of 6 go the right way. This met our marks. The wrong one is Mg's."], "members": [{"member": "n = 0 (Zr32O64)", "r²SCAN+rVV10": -34.2, "r²SCAN": -50.4, "PBEsol": -52.7, "LDA": -39.5, "HSE06": -62.7, "RPA@r²SCAN": -39.3}, {"member": "n = 2 (Zr30Si2O64)", "r²SCAN+rVV10": -24.9, "r²SCAN": -46.8, "PBEsol": -38.6, "LDA": -20.3, "HSE06": -63.3}, {"member": "n = 4 (Zr28Si4O64)", "note": "No value, as the polar phase relaxed to a structure nearer to the tetragonal phase."}], "agreement": {"margin": 2.0, "all methods": {"on_each_member's_sign": {"agree": 2, "disagree": 0}, "on_each_pair's_order": {"agree": 0, "disagree": 0, "too_close_to_tell": 1}}, "r²SCAN against r²SCAN+rVV10": {"on_each_member's_sign": {"agree": 2, "disagree": 0}, "on_each_pair's_order": {"agree": 1, "disagree": 0}, "mean_difference": -19.0, "mean_absolute_difference_as_percent_of_the_mean_size": 64.5, "mean_absolute_difference_in_changes_between_members_as_percent_of_their_mean_size": 61.3}, "PBEsol against r²SCAN+rVV10": {"on_each_member's_sign": {"agree": 2, "disagree": 0}, "on_each_pair's_order": {"agree": 1, "disagree": 0}, "mean_difference": -16.1, "mean_absolute_difference_as_percent_of_the_mean_size": 54.5, "mean_absolute_difference_in_changes_between_members_as_percent_of_their_mean_size": 51.6}, "LDA against r²SCAN+rVV10": {"on_each_member's_sign": {"agree": 2, "disagree": 0}, "on_each_pair's_order": {"agree": 1, "disagree": 0}, "mean_difference": -0.35, "mean_absolute_difference_as_percent_of_the_mean_size": 16.8, "mean_absolute_difference_in_changes_between_members_as_percent_of_their_mean_size": 106.5}, "HSE06 against r²SCAN+rVV10": {"on_each_member's_sign": {"agree": 2, "disagree": 0}, "on_each_pair's_order": {"agree": 0, "disagree": 0, "too_close_to_tell": 1}, "mean_difference": -33.5, "mean_absolute_difference_as_percent_of_the_mean_size": 113.2, "mean_absolute_difference_in_changes_between_members_as_percent_of_their_mean_size": 106.5}}}, {"quantity": "the tetragonal (P4₂/nmc) phase's energy over the polar phase's, in meV per formula unit", "methods_and_checks": ["DFT, from structures that the learned potential PET-MAD proposed. Each semilocal functional has its own relaxations, and any other method is a single point on those of r²SCAN+rVV10. The nearest checks against measurements follow, for r²SCAN+rVV10. The tetragonal phase's energy over the monoclinic's at 0 K, against the heats of that change in hot HfO2 and ZrO2: 28% too high on 2 values (mark 30%); the change is 98% off. This missed our marks. Whether the dopants with which one lab found a high remanent polarisation (Y, La, Sr, Ba, Nd, Sm and Er) favour polar over monoclinic HfO2, at 6.25%, more than those with a low one (Al, Ga, In, Mg, Co and Ni): 42 of 42 pairs go the right way. This met our marks. The order within either group wasn't tested. Which way HfO2's phases move with more Y, Sr, Ba, Mg or Ce, against experiment: 5 of 6 go the right way. This met our marks. The wrong one is Mg's."], "members": [{"member": "n = 0 (Zr32O64)", "r²SCAN+rVV10": 26.8, "r²SCAN": 30.4, "PBEsol": 26.0, "LDA": 10.1, "HSE06": 31.7, "RPA@r²SCAN": 24.3}, {"member": "n = 2 (Zr30Si2O64)", "r²SCAN+rVV10": -48.0, "r²SCAN": -47.0, "PBEsol": -38.7, "LDA": -50.6, "HSE06": -45.6}, {"member": "n = 4 (Zr28Si4O64)", "note": "No value, as the polar phase relaxed to a structure nearer to the tetragonal phase."}], "agreement": {"margin": 2.0, "all methods": {"on_each_member's_sign": {"agree": 2, "disagree": 0}, "on_each_pair's_order": {"agree": 1, "disagree": 0}}, "r²SCAN against r²SCAN+rVV10": {"on_each_member's_sign": {"agree": 2, "disagree": 0}, "on_each_pair's_order": {"agree": 1, "disagree": 0}, "mean_difference": 2.3, "mean_absolute_difference_as_percent_of_the_mean_size": 6.1, "mean_absolute_difference_in_changes_between_members_as_percent_of_their_mean_size": 3.5}, "PBEsol against r²SCAN+rVV10": {"on_each_member's_sign": {"agree": 2, "disagree": 0}, "on_each_pair's_order": {"agree": 1, "disagree": 0}, "mean_difference": 4.25, "mean_absolute_difference_as_percent_of_the_mean_size": 13.5, "mean_absolute_difference_in_changes_between_members_as_percent_of_their_mean_size": 13.5}, "LDA against r²SCAN+rVV10": {"on_each_member's_sign": {"agree": 2, "disagree": 0}, "on_each_pair's_order": {"agree": 1, "disagree": 0}, "mean_difference": -9.65, "mean_absolute_difference_as_percent_of_the_mean_size": 25.8, "mean_absolute_difference_in_changes_between_members_as_percent_of_their_mean_size": 18.9}, "HSE06 against r²SCAN+rVV10": {"on_each_member's_sign": {"agree": 2, "disagree": 0}, "on_each_pair's_order": {"agree": 1, "disagree": 0}, "mean_difference": 3.65, "mean_absolute_difference_as_percent_of_the_mean_size": 9.8, "mean_absolute_difference_in_changes_between_members_as_percent_of_their_mean_size": 3.3}}}, {"quantity": "the polar phase's gap, in eV", "methods_and_checks": ["DFT, from structures that the learned potential PET-MAD proposed. Each semilocal functional has its own relaxations, and any other method is a single point on those of r²SCAN+rVV10. The gap counts a defect's level. The nearest checks against measurements follow. The HSE06 gap, against a film of Hf0.5Zr0.5O2: 6% too high on 1 value (mark 10%). This met our marks."], "members": [{"member": "n = 0 (Zr32O64)", "r²SCAN+rVV10": 4.4, "r²SCAN": 4.4, "PBEsol": 3.87, "LDA": 3.9, "HSE06": 5.52, "G₀W₀@r²SCAN": 5.76}, {"member": "n = 2 (Zr30Si2O64)", "r²SCAN+rVV10": 4.24, "r²SCAN": 4.23, "PBEsol": 3.73, "LDA": 3.74, "HSE06": 5.39}, {"member": "n = 4 (Zr28Si4O64)", "note": "No value, as the polar phase relaxed to a structure nearer to the tetragonal phase."}], "agreement": {"margin": 0.03, "all methods": {"on_each_member's_sign": {"agree": 2, "disagree": 0}, "on_each_pair's_order": {"agree": 1, "disagree": 0}}, "r²SCAN against r²SCAN+rVV10": {"on_each_member's_sign": {"agree": 2, "disagree": 0}, "on_each_pair's_order": {"agree": 1, "disagree": 0}, "mean_difference": -0.005, "mean_absolute_difference_as_percent_of_the_mean_size": 0.1, "mean_absolute_difference_in_changes_between_members_as_percent_of_their_mean_size": 6.2}, "PBEsol against r²SCAN+rVV10": {"on_each_member's_sign": {"agree": 2, "disagree": 0}, "on_each_pair's_order": {"agree": 1, "disagree": 0}, "mean_difference": -0.52, "mean_absolute_difference_as_percent_of_the_mean_size": 12.0, "mean_absolute_difference_in_changes_between_members_as_percent_of_their_mean_size": 12.5}, "LDA against r²SCAN+rVV10": {"on_each_member's_sign": {"agree": 2, "disagree": 0}, "on_each_pair's_order": {"agree": 1, "disagree": 0}, "mean_difference": -0.5, "mean_absolute_difference_as_percent_of_the_mean_size": 11.6, "mean_absolute_difference_in_changes_between_members_as_percent_of_their_mean_size": 0.0}, "HSE06 against r²SCAN+rVV10": {"on_each_member's_sign": {"agree": 2, "disagree": 0}, "on_each_pair's_order": {"agree": 1, "disagree": 0}, "mean_difference": 1.13, "mean_absolute_difference_as_percent_of_the_mean_size": 26.3, "mean_absolute_difference_in_changes_between_members_as_percent_of_their_mean_size": 18.8}}}, {"quantity": "the barrier to uniform reversal by the tetragonal structure, in meV per formula unit", "methods_and_checks": ["DFT, from structures that the learned potential PET-MAD proposed. Each semilocal functional has its own relaxations, and any other method is a single point on those of r²SCAN+rVV10. A barrier is its top over the starting state, so it leaves out the larger climb from any lower structure on the way. Barriers have no measured values. The nearest checks against measurements follow, for r²SCAN+rVV10. The steepest slope of a uniform reversal's energy against its polarisation, on the route where it's least, against the coercive fields along c of (111) HfO2 films with Ce, Y or Zr: 7.7 times as large on 5 values (mark 50%). This missed our marks. Films switch by nuclei and moving walls."], "members": [{"member": "n = 0 (Zr32O64)", "r²SCAN+rVV10": 42.2, "r²SCAN": 40.8, "PBEsol": 41.5, "LDA": 39.0, "HSE06": 41.1, "RPA@r²SCAN": 45.6}, {"member": "n = 2 (Zr30Si2O64)", "note": "Its own record lists a doubt. In r²SCAN+rVV10 the band by the tetragonal structure passes through a structure 48 meV per formula unit below both polar states. The barrier that is given counts from the start, and the climb out of that structure is larger.", "r²SCAN+rVV10": 22.1, "r²SCAN": 18.5, "PBEsol": 19.3, "LDA": 21.7, "HSE06": 16.6}, {"member": "n = 4 (Zr28Si4O64)", "note": "No value, as the polar phase relaxed to a structure nearer to the tetragonal phase."}], "agreement": {"margin": 2.0, "all methods": {"on_each_member's_sign": {"agree": 2, "disagree": 0}, "on_each_pair's_order": {"agree": 1, "disagree": 0}}, "r²SCAN against r²SCAN+rVV10": {"on_each_member's_sign": {"agree": 2, "disagree": 0}, "on_each_pair's_order": {"agree": 1, "disagree": 0}, "mean_difference": -2.5, "mean_absolute_difference_as_percent_of_the_mean_size": 7.8, "mean_absolute_difference_in_changes_between_members_as_percent_of_their_mean_size": 10.9}, "PBEsol against r²SCAN+rVV10": {"on_each_member's_sign": {"agree": 2, "disagree": 0}, "on_each_pair's_order": {"agree": 1, "disagree": 0}, "mean_difference": -1.75, "mean_absolute_difference_as_percent_of_the_mean_size": 5.4, "mean_absolute_difference_in_changes_between_members_as_percent_of_their_mean_size": 10.4}, "LDA against r²SCAN+rVV10": {"on_each_member's_sign": {"agree": 2, "disagree": 0}, "on_each_pair's_order": {"agree": 1, "disagree": 0}, "mean_difference": -1.8, "mean_absolute_difference_as_percent_of_the_mean_size": 5.6, "mean_absolute_difference_in_changes_between_members_as_percent_of_their_mean_size": 13.9}, "HSE06 against r²SCAN+rVV10": {"on_each_member's_sign": {"agree": 2, "disagree": 0}, "on_each_pair's_order": {"agree": 1, "disagree": 0}, "mean_difference": -3.3, "mean_absolute_difference_as_percent_of_the_mean_size": 10.3, "mean_absolute_difference_in_changes_between_members_as_percent_of_their_mean_size": 21.9}}}, {"quantity": "the barrier on the lowest free path found, in meV per formula unit", "methods_and_checks": ["DFT, from structures that the learned potential PET-MAD proposed. Each semilocal functional has its own relaxations, and any other method is a single point on those of r²SCAN+rVV10. A barrier is its top over the starting state, so it leaves out the larger climb from any lower structure on the way. On a free path the rows of atoms needn't reverse in step, so its barrier depends on the cell's size. The main method is r²SCAN+rVV10. The other methods have only the saddle that is highest in the main one. Barriers have no measured values. The nearest checks against measurements follow, for r²SCAN+rVV10. The steepest slope of a uniform reversal's energy against its polarisation, on the route where it's least, against the coercive fields along c of (111) HfO2 films with Ce, Y or Zr: 7.7 times as large on 5 values (mark 50%). This missed our marks. Films switch by nuclei and moving walls."], "members": [{"member": "n = 0 (Zr32O64)", "note": "Its rows are in step at its top.", "r²SCAN+rVV10": 42.2, "r²SCAN": 40.8, "PBEsol": 41.6, "LDA": 38.3, "HSE06": 40.9}, {"member": "n = 2 (Zr30Si2O64)", "note": "Not every route had a reversed state to search towards. Its own record lists a doubt. In PET-MAD the free path passes through a structure 39 meV per formula unit below both polar states. The barrier that is given counts from the start, and the climb out of that structure is larger. On the free path HSE06 has only a point at the r²SCAN+rVV10 top, and is much lower there. Its own top may lie elsewhere on that path and be higher.", "r²SCAN+rVV10": 6.1, "r²SCAN": 3.2, "PBEsol": 6.2, "LDA": 8.6, "HSE06": 1.5}, {"member": "n = 4 (Zr28Si4O64)", "note": "No value, as the polar phase relaxed to a structure nearer to the tetragonal phase."}], "agreement": {"margin": 2.0, "all methods": {"on_each_member's_sign": {"agree": 1, "disagree": 0, "too_close_to_tell": 1}, "on_each_pair's_order": {"agree": 1, "disagree": 0}}, "r²SCAN against r²SCAN+rVV10": {"on_each_member's_sign": {"agree": 2, "disagree": 0}, "on_each_pair's_order": {"agree": 1, "disagree": 0}, "mean_difference": -2.15, "mean_absolute_difference_as_percent_of_the_mean_size": 8.9, "mean_absolute_difference_in_changes_between_members_as_percent_of_their_mean_size": 4.2}, "PBEsol against r²SCAN+rVV10": {"on_each_member's_sign": {"agree": 2, "disagree": 0}, "on_each_pair's_order": {"agree": 1, "disagree": 0}, "mean_difference": -0.25, "mean_absolute_difference_as_percent_of_the_mean_size": 1.4, "mean_absolute_difference_in_changes_between_members_as_percent_of_their_mean_size": 1.9}, "LDA against r²SCAN+rVV10": {"on_each_member's_sign": {"agree": 2, "disagree": 0}, "on_each_pair's_order": {"agree": 1, "disagree": 0}, "mean_difference": -0.7, "mean_absolute_difference_as_percent_of_the_mean_size": 13.3, "mean_absolute_difference_in_changes_between_members_as_percent_of_their_mean_size": 17.7}, "HSE06 against r²SCAN+rVV10": {"on_each_member's_sign": {"agree": 1, "disagree": 0, "too_close_to_tell": 1}, "on_each_pair's_order": {"agree": 1, "disagree": 0}, "mean_difference": -2.95, "mean_absolute_difference_as_percent_of_the_mean_size": 12.2, "mean_absolute_difference_in_changes_between_members_as_percent_of_their_mean_size": 9.1}}}, {"quantity": "the polarisation that reverses by the tetragonal structure, in μC/cm²", "methods_and_checks": ["DFT, from structures that the learned potential PET-MAD proposed. Each semilocal functional has its own relaxations, and any other method is a single point on those of r²SCAN+rVV10. The nearest checks against measurements follow, for r²SCAN+rVV10. The polarisation by the tetragonal route, against spontaneous ones inferred from Y-doped HfO2 films: 12% off on 3 values (mark 20%). This met our marks. That polarisation, against √3 times the remanent one of (111) HfO2 films with Ce, Y or Zr: 2.1 times as large on 5 values (mark 20%); the changes are 46% off; 2 of 2 go the right way. This missed our marks. A remanent value counts only the part of a film that is polar and switches."], "members": [{"member": "n = 0 (Zr32O64)", "r²SCAN+rVV10": 53.7, "r²SCAN": 51.7, "PBEsol": 54.5, "LDA": 56.4}, {"member": "n = 2 (Zr30Si2O64)", "r²SCAN+rVV10": 48.2, "r²SCAN": 46.2, "PBEsol": 48.7, "LDA": 50.2}, {"member": "n = 4 (Zr28Si4O64)", "note": "No value, as the polar phase relaxed to a structure nearer to the tetragonal phase."}], "agreement": {"margin": 0.3, "all methods": {"on_each_member's_sign": {"agree": 2, "disagree": 0}, "on_each_pair's_order": {"agree": 1, "disagree": 0}}, "r²SCAN against r²SCAN+rVV10": {"on_each_member's_sign": {"agree": 2, "disagree": 0}, "on_each_pair's_order": {"agree": 1, "disagree": 0}, "mean_difference": -2.0, "mean_absolute_difference_as_percent_of_the_mean_size": 3.9, "mean_absolute_difference_in_changes_between_members_as_percent_of_their_mean_size": 0.0}, "PBEsol against r²SCAN+rVV10": {"on_each_member's_sign": {"agree": 2, "disagree": 0}, "on_each_pair's_order": {"agree": 1, "disagree": 0}, "mean_difference": 0.65, "mean_absolute_difference_as_percent_of_the_mean_size": 1.3, "mean_absolute_difference_in_changes_between_members_as_percent_of_their_mean_size": 5.5}, "LDA against r²SCAN+rVV10": {"on_each_member's_sign": {"agree": 2, "disagree": 0}, "on_each_pair's_order": {"agree": 1, "disagree": 0}, "mean_difference": 2.35, "mean_absolute_difference_as_percent_of_the_mean_size": 4.6, "mean_absolute_difference_in_changes_between_members_as_percent_of_their_mean_size": 12.7}}}]}